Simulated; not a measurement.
{"formula": "Sr3BN3", "space_group": "P4/mmm", "property": "point defect", "of": {"defect": "Si on B's site"}, "method": {"name": "DD-RSH-CAM supercell at one k-point, with the atoms held where r²SCAN left them after a search in PBEsol, and corrected for its size", "program": "VASP 6.6.1, with our DFT code for the band gap and the permittivities, and pydefect 0.10.1 for the correction", "known_error": "Seventeen donors' levels were 0.19 eV from measured ones on average, but the six deeper than 0.1 eV were 0.4 off and the worst 1.7."}, "notes": ["Charges from +1 to −3 were calculated, in a supercell of 56 atoms whose images lie 10.8 Å apart. There, at one mean-value k-point, away from Γ, VASP relaxed 13 defect structures with PBEsol, and then, with r²SCAN, the best at each charge that the defect held. A relaxation stops, often at its first step in the second functional, once it is predicted to gain under 4 meV more in the first or 8 meV in the second, and that gain is counted. One that runs out of steps may have up to 50 meV left. The size correction (after Kumagai and Oba) uses a static permittivity of 17 to 21 by axis.", "VASP then ran DD-RSH-CAM on four of the defect's structures and on the perfect cell, with the atoms held. Those are the states that were stable in r²SCAN or might become so, and the hybrid hasn't tested any other charge. The valence-band top is the perfect cell's highest level, moved by r²SCAN's step from its k-point to the true top, and the gap of 1.8 eV is DD-RSH-CAM's by our DFT code. DD-RSH-CAM's share of exact exchange falls from 100% at short range to 20% at long range, which is the inverse of the crystal's electronic permittivity, and is half way between at 0.4 Å."], "caution": "Some of these results are doubtful; see the notes after them.", "structure": {"cell": {"a": 3.825, "c": 8.395}, "sites": [["Sr", "1a", 0, 0, 0], ["Sr", "2h", 0.5, 0.5, 0.2858], ["B", "1b", 0, 0, 0.5], ["N", "1c", 0.5, 0.5, 0], ["N", "2g", 0, 0, 0.3392]], "relaxed_in": "r²SCAN", "starting_structure": "a calculated one from the Open Quantum Materials Database"}, "values": {"stable_charges": null, "transition_levels": null}, "ground_state": {"method": "r²SCAN", "program": "our DFT code", "energy_above_hull_meV_per_atom": 0, "magnetic_order": "none"}, "notes_on_the_results": {"notes": ["Its levels in DD-RSH-CAM aren't settled, since at a charge of 0 a carrier has a wide orbital, which in so small a cell gains up to 0.4 eV too much by exchange with itself.", "Counting from the valence-band top, the study from r²SCAN's energies, in HSE06's gap of 1.3 eV, has (0/−1) shallow, about 0.03 eV from the valence-band top by a hydrogen-like model. Not all of that study's levels are settled.", "These further numbers aren't settled. By DD-RSH-CAM's own states, at 0, −1, −2 and −3, (0/−1) lies 0.42 eV above the valence-band top. The energy of so spread a hole depends on the cell. At its one k-point, the perfect crystal's highest filled level lies 0.17 eV below the valence-band top, and the hole gains up to 0.35 eV by exchange with itself.", "The remaining notes are on the crystal's structure and ground state.", "At its size, the gap in r²SCAN is typically 20 to 40% too narrow, by our tests, and can be under half the real one."]}, "run_times": {"this_property": ["Our DFT code, r²SCAN DFPT permittivity and Born charges with their ground state (7 atoms, 192 k-points, 605-point k-mesh for the density and further k-points of its own for the field's response): 17 s on 16 vCPUs (AMD EPYC).", "Our DFT code, RPA@r²SCAN dielectric matrix at one q-point with its ground state (7 atoms, 4 k-points, 1,102 empty bands, 150 eV screening cutoff): 11 s on 16 vCPUs (Intel Xeon).", "Our DFT code, DD-RSH-CAM single point (7 atoms, 128 k-points): 33 s on 16 vCPUs (Intel Xeon).", "Our DFT code, r²SCAN single point (7 atoms, 72 k-points): 6 s on 4 vCPUs (Intel Xeon).", "Our DFT code, HSE06 single point (7 atoms, 128 k-points): 18 s on 16 vCPUs (Intel Xeon).", "Our DFT code, r²SCAN single point with band energies (7 atoms, 144 k-points, bands at 4 k-points): 8 s on 4 vCPUs (Intel Xeon).", "Our DFT code, r²SCAN DFPT Γ-point phonons, permittivity and Born charges with their ground state (7 atoms, 192 k-points, 605-point k-mesh for the density and further k-points of its own for the field's response): 23 s on 16 vCPUs (AMD EPYC).", "pydefect, finite-size charge corrections, 18 runs: 2 to 3 s each on 4 vCPUs, summing to 45 s.", "Its runs, timed or not, include those on the perfect crystal, and the semilocal search for the defect's structures."]}}